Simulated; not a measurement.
{"material": "amorphous Al₇₅B₁₅Si₁₀ oxide", "family": "silicate glasses and oxynitrides", "design": {"base": "Al", "second": "B", "second_percent": 15, "third": "Si", "third_percent": 10, "fourth": null, "fourth_percent": 0, "nitrogen": 0}, "nominal_atomic_percent": {"Al": 29.41, "B": 5.88, "O": 60.78, "Si": 3.92}, "method": "One cell of this glass, which learned potentials quenched from the melt and DFT then relaxed. One cell's values scatter about the glass's. Springs kept the hot anions from pairing. So fast a quench leaves more disorder than a real glass has, and the composition may really crystallise or unmix. VASP then calculated the cells in r²SCAN+rVV10 at one k-point, without spin. A cell counts as relaxed if no force is over 0.15 eV/Å. A learned potential proposes how the ions follow a strain or a field, and directions in which it slides are pinned. That can leave one cell's modulus a fifth too high. The moduli are Voigt's averages, an upper bound. Neighbours are counted within 1.32 times the cation's usual distance to its three nearest anions, and their means are over the cations. The mean bond length averages each kind of bond's median. The formation energy is from the elements' crystals and molecules, whose runs had their own cutoff and k-meshes, with no correction. The electrons' responses are plain r²SCAN's. The spectrum is of independent electrons on a finer mesh, with the empty bands raised by HSE06's shift. Tauc's line is fitted where α is 30,000 to 200,000 per cm, and no gap is given where it ends well below the cells' lowest transitions. The index is at 633 nm, from ε∞ in a finite field, with that spectrum's dispersion.", "check_against_measurements": {"summary": "Against measurements on dense films and bulk glasses of oxides and oxynitrides, this method's mean error, and its root-mean-square error in a change, were: density 1% low and 5% (45 cases); Young's modulus 18% low and 21% (29 cases); index 1% high and 3% (34 cases); dielectric constant κ 3% low and 37% (76 cases); Tauc gap 13% low and 23% (31 cases, and 1 with no value). Over amorphous materials of all sorts, they were 1% high and 2% for 50 bond lengths, and 1% high and 13% for 53 coordination numbers. No formation energy or thermal conductivity was compared.", "properties": {"density": {"bar": "met", "least_change_taken_as_resolved": "12%"}, "Young's modulus": {"bar": "missed, with an error in a change of 21% (23% among films), against a bar of 11% and 64% for predicting no change", "least_change_taken_as_resolved": "26%"}, "refractive index": {"bar": "missed, with an error in a change of 4.1% among films, against a bar of 3.5% and 19% for predicting no change", "least_change_taken_as_resolved": "7%"}, "dielectric constant κ": {"bar": "missed, with an error in a change of 37% (45% among films), against a bar of 15% and 90% for predicting no change", "least_change_taken_as_resolved": "45%"}, "Tauc gap": {"bar": "missed, with an error in a change of 23%, against a bar of 9% and 39% for predicting no change", "least_change_taken_as_resolved": "26%"}, "mean bond length": {"bar": "missed, with an error in a change of 2.7% among films, against a bar of 2% and 22% for predicting no change", "least_change_taken_as_resolved": "4%"}, "mean coordination number": {"bar": "missed, with an error in a change of 13% (15% among films), against a bar of 10% and 69% for predicting no change", "least_change_taken_as_resolved": "17%"}}}, "atoms_in_the_cell": {"Al": 30, "B": 6, "O": 62, "Si": 4}, "density_g_per_cm3": 2.877, "youngs_modulus_gpa": 125.653, "mean_coordination": 4.25, "mean_bond_length_angstrom": 1.744, "formation_energy_ev_per_atom": -3.073, "static_dielectric_constant": 7.178, "refractive_index": 1.624, "tauc_gap_ev": 5.958, "bulk_modulus_gpa": 92.513, "shear_modulus_gpa": 49.328, "electronic_dielectric_constant": 2.602, "hse06_gap_between_levels_at_gamma_ev": 5.758, "failures": [], "structure_from_the_learned_potential": {"cubic_cell_side_angstrom": 10.468, "positions_angstrom": {"Al": [[0.666, 1.583, 2.426], [4.749, 9.369, 7.17], [8.314, 6.414, 8.475], [6.903, 8.834, 1.275], [10.27, 8.945, 7.554], [4.497, 2.036, 8.106], [6.28, 8.889, 4.571], [2.455, 7.135, 7.905], [0.124, 5.932, 6.295], [0.986, 2.888, 9.826], [4.501, 9.961, 10.139], [5.988, 2.782, 2.688], [3.704, 7.302, 5.169], [10.141, 3.465, 4.481], [9.971, 9.053, 2.103], [2.711, 10.236, 3.843], [1.633, 10.356, 0.665], [5.296, 7.043, 9.378], [3.06, 4.513, 6.746], [3.853, 4.705, 9.581], [8.235, 3.237, 9.015], [7.294, 5.019, 4.092], [1.496, 5.094, 0.84], [4.947, 1.294, 5.364], [5.898, 5.82, 1.463], [5.788, 6.087, 6.449], [0.697, 6.161, 3.281], [9.166, 5.384, 0.457], [8.596, 1.492, 3.145], [7.088, 2.962, 5.771]], "B": [[8.377, 10.383, 5.433], [7.849, 9.256, 7.45], [0.482, 7.18, 9.762], [2.495, 2.379, 4.711], [9.635, 2.891, 7.245], [8.449, 6.671, 2.364]], "O": [[9.149, 5.753, 7.138], [8.208, 2.908, 7.225], [9.621, 6.793, 9.845], [4.725, 8.747, 8.892], [8.795, 10.123, 6.777], [0.083, 7.852, 6.116], [1.999, 0.295, 2.369], [9.787, 0.249, 2.667], [1.987, 7.013, 4.703], [8.373, 1.166, 4.928], [6.294, 10.278, 0.471], [3.686, 6.346, 8.854], [2.671, 10.272, 9.699], [9.825, 2.729, 2.846], [6.11, 7.575, 0.389], [7.258, 1.676, 2.063], [8.291, 3.616, 4.504], [1.37, 2.446, 3.978], [0.907, 7.845, 8.573], [9.792, 6.132, 2.09], [3.379, 1.282, 4.495], [3.653, 0.479, 7.404], [6.448, 6.544, 8.044], [7.933, 6.568, 3.664], [5.149, 10.026, 5.401], [5.572, 7.456, 5.292], [8.429, 8.231, 1.88], [1.883, 5.253, 2.471], [5.06, 2.279, 1.313], [1.455, 6.625, 0.014], [0.9, 10.287, 7.689], [4.611, 6.702, 2.367], [2.907, 3.206, 5.663], [3.595, 8.681, 3.721], [6.561, 9.379, 7.318], [4.983, 1.198, 9.575], [1.491, 9.782, 4.977], [5.252, 5.252, 10.407], [0.026, 4.199, 0.319], [8.127, 4.885, 9.502], [2.445, 4.011, 10.294], [5.944, 2.302, 4.366], [3.348, 8.211, 6.731], [6.54, 4.742, 5.698], [0.104, 5.207, 4.674], [3.859, 9.155, 1.145], [5.686, 2.068, 6.778], [8.613, 8.337, 8.147], [7.701, 5.918, 1.372], [6.155, 4.521, 2.784], [7.93, 9.328, 4.73], [10.422, 3.003, 6.198], [5.931, 8.924, 2.804], [2.078, 2.076, 8.578], [9.987, 2.843, 8.614], [4.074, 5.757, 6.073], [0.914, 1.587, 0.608], [0.236, 8.032, 3.403], [1.691, 5.625, 7.166], [0.432, 9.132, 0.659], [7.305, 2.205, 9.968], [4.061, 3.779, 8.082]], "Si": [[0.973, 8.301, 4.825], [6.208, 1.495, 0.428], [2.191, 0.512, 8.272], [4.432, 8.278, 2.355]]}}, "structure_relaxed_by_dft": {"cubic_cell_side_angstrom": 10.453, "positions_angstrom": {"Al": [[0.662, 1.588, 2.413], [4.741, 9.352, 7.156], [8.299, 6.408, 8.47], [6.897, 8.821, 1.273], [10.26, 8.93, 7.552], [4.522, 2.028, 8.081], [6.283, 8.861, 4.558], [2.453, 7.128, 7.899], [0.119, 5.913, 6.294], [0.982, 2.887, 9.807], [4.494, 9.945, 10.118], [5.95, 2.786, 2.675], [3.699, 7.282, 5.154], [10.132, 3.467, 4.462], [9.956, 9.05, 2.106], [2.703, 10.224, 3.838], [1.632, 10.344, 0.656], [5.285, 7.024, 9.367], [3.055, 4.5, 6.743], [3.853, 4.685, 9.569], [8.226, 3.238, 8.998], [7.28, 5.01, 4.089], [1.495, 5.079, 0.851], [4.947, 1.282, 5.348], [5.885, 5.811, 1.467], [5.781, 6.066, 6.439], [0.715, 6.158, 3.288], [9.15, 5.375, 0.464], [8.573, 1.511, 3.141], [7.09, 2.943, 5.754]], "B": [[8.369, 10.372, 5.429], [7.836, 9.25, 7.454], [0.487, 7.176, 9.765], [2.492, 2.375, 4.7], [9.629, 2.886, 7.228], [8.441, 6.668, 2.372]], "O": [[9.132, 5.734, 7.136], [8.199, 2.902, 7.21], [9.608, 6.784, 9.84], [4.709, 8.722, 8.875], [8.797, 10.103, 6.772], [0.088, 7.833, 6.118], [1.985, 0.289, 2.363], [9.761, 0.26, 2.668], [1.982, 7.003, 4.68], [8.345, 1.174, 4.925], [6.284, 10.259, 0.474], [3.682, 6.322, 8.835], [2.674, 10.278, 9.682], [9.809, 2.738, 2.824], [6.093, 7.565, 0.393], [7.233, 1.681, 2.052], [8.28, 3.605, 4.476], [1.363, 2.443, 3.964], [0.916, 7.838, 8.57], [9.787, 6.124, 2.097], [3.382, 1.281, 4.476], [3.656, 0.485, 7.388], [6.438, 6.536, 8.03], [7.91, 6.567, 3.672], [5.154, 10.002, 5.388], [5.567, 7.437, 5.286], [8.42, 8.219, 1.878], [1.889, 5.231, 2.483], [5.032, 2.274, 1.298], [1.46, 6.616, 0.035], [0.897, 10.277, 7.68], [4.599, 6.689, 2.374], [2.895, 3.197, 5.661], [3.585, 8.67, 3.721], [6.549, 9.396, 7.328], [4.989, 1.189, 9.553], [1.481, 9.78, 4.973], [5.246, 5.243, 10.396], [0.025, 4.196, 0.316], [8.107, 4.883, 9.492], [2.441, 4.0, 10.283], [5.934, 2.296, 4.348], [3.342, 8.191, 6.712], [6.535, 4.722, 5.694], [0.096, 5.208, 4.669], [3.847, 9.151, 1.142], [5.699, 2.054, 6.757], [8.599, 8.319, 8.146], [7.688, 5.905, 1.38], [6.134, 4.519, 2.785], [7.926, 9.313, 4.728], [10.411, 2.997, 6.176], [5.923, 8.905, 2.797], [2.06, 2.094, 8.548], [9.976, 2.839, 8.603], [4.068, 5.735, 6.053], [0.91, 1.584, 0.597], [0.233, 8.031, 3.401], [1.687, 5.617, 7.156], [0.432, 9.114, 0.657], [7.305, 2.202, 9.955], [4.069, 3.764, 8.07]], "Si": [[0.969, 8.296, 4.826], [6.2, 1.491, 0.425], [2.189, 0.531, 8.252], [4.419, 8.267, 2.351]]}}, "run_times": ["melt and quench on the learned potential PET-MAD-S 1.6 (with VASP's single points, to correct its pressure), 6 runs (102 atoms): 6,378 to 6,728 s each on 4 vCPUs (AMD EPYC).", "r²SCAN+rVV10 relaxation in VASP, 6 runs (102 atoms): 224 to 425 s each on 16 vCPUs (AMD EPYC).", "r²SCAN response to a field in VASP, 4 runs (102 atoms): 719 to 1,046 s each on 16 vCPUs (AMD EPYC, Intel Xeon).", "r²SCAN+rVV10 force constants in VASP, 4 runs (102 atoms): 455 to 771 s each on 16 vCPUs (AMD EPYC).", "r²SCAN+rVV10 elastic constants in VASP, 6 runs (102 atoms): 579 to 1,061 s each on 16 vCPUs (AMD EPYC, Intel Xeon).", "HSE06 levels in VASP, 4 runs (102 atoms): 89 to 170 s each on 16 vCPUs (AMD EPYC, Intel Xeon).", "r²SCAN optical spectrum in VASP, 4 runs (102 atoms): 528 to 660 s each on 16 vCPUs (AMD EPYC)."]}